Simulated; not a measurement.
{"material": "amorphous SiO₂/largely crystalline HfO₂ with an oxide layer of 75% Mg and 25% La", "family": "dipole layers between amorphous silica and largely crystalline hafnia", "design": {"dopant": "La", "codopant": "Mg", "share": 75}, "added_cations_1e14_per_cm2": {"La": 1.81, "Mg": 5.44}, "method": "Learned potentials made this structure. NEP89 quenched the two films, and PET-MAD relaxed them, and then, with every mass set to 25 u, melted the middle of the stack at 5000 K, held it at 3200 K for 4.5 ps, cooled it to 1400 K in 9 ps and then to 100 K, and relaxed it. r²SCAN at 500 eV (PAW, Γ point, dipole correction) then relaxed it for up to 12 steps, towards 0.12 eV/Å. Atoms tagged 0 stayed where the potentials put them, and those tagged 2 moved as one body. The undoped stacks' and crystalline oxides' values were calculated beforehand in the DFT code, with the same PAW files. A threshold shift is the vacuum step of a blank, which is the same stack with a layer of HfO₂, less this stack's.", "check_against_measurements": "This method missed its check: for six elements, differences between mean shifts were 0.32 V off, where 0.25 was allowed and predicting no change gives 0.44. That supports a large change's direction, and not its size. The other quantities are unchecked.", "limits": "There is no silicon channel, gate metal or fixed charge, and the layer was put at the interface by hand. The potentials have no explicit long-range electrostatics. PET-MAD's energies favour large dipoles more than r²SCAN's do, so it probably exaggerates differences between layers. The slab's free faces can set its gap. The melt's height is fixed by an assumed volume for each oxide, which the added thickness mostly repeats.", "note": "This is one small glass. Its step scatters from glass to glass by 0.6 to 1.2 V, depending on the layer, so only the mean of many is a prediction. A state's shares are as the DFT code divides it among the atoms, and another division would give other shares.", "zero_of_the_shifts": "The blank only adds HfO₂ to HfO₂, which should shift nothing, yet its vacuum step lies 0.26 ± 0.05 V from that of the stack with no layer, for an unknown cause. So the zero of these shifts is unsure by about that much, and those from the blank were mostly more negative than the measured ones.", "threshold_shift_of_all_cells_V": {"mean": -0.414, "standard_error": 0.083, "cells": 127, "mean_from_the_stack_with_no_layer": -0.152}, "r2SCAN": {"vacuum_step_hafnia_less_silica_eV": -0.688, "slab_gap_eV": 4.587, "highest_filled_state_shares": {"O": 0.95, "Si": 0.0, "Hf": 0.04, "Mg": 0.0, "La": 0.0}, "lowest_empty_state_shares": {"O": 0.4, "Si": 0.0, "Hf": 0.6, "Mg": 0.0, "La": 0.0}, "threshold_shift_V": -1.166, "largest_force_left_eV_per_angstrom": 0.309, "dopants": {"La": {"effective_coordination_number": 5.79, "oxygen_bond_angstrom": 2.501, "share_of_its_oxygens_on_Si": 0.46, "share_of_its_oxygens_on_Hf": 0.69}, "Mg": {"effective_coordination_number": 4.05, "oxygen_bond_angstrom": 2.026, "share_of_its_oxygens_on_Si": 0.7, "share_of_its_oxygens_on_Hf": 0.45}}, "Si_O_Si_bridges": 40, "oxygens_on_one_Si": 16, "O_O_bonds": 0}, "structure_from_the_learned_potentials": {"cell_angstrom": [10.5, 10.5, 28.0], "elements": "O O O O O O O O O O Si O O Si O Si O Si Si Si O O Si O Si Si O O O O O O O O O Si Si Si Si O O O O Si Si Si Si O O O O O O Si O Si Si Si O Si Si O O O Si O O O O O O O Hf O O Hf O O O Hf Hf O Hf O Hf Hf Hf Hf O Hf O O Hf O O O Hf Hf Hf O O O O O O O O O O O O Hf Hf O Hf Hf O O O Hf O O Hf O O O O O Hf O O O O O O Hf O O Hf O O O O Hf Mg Mg O Mg O La O O Mg Mg O Mg O O La O O", "tags": "00000010100110011001011100111000000101111111001101010010101110101011111111121122221111221121212211222221111222121122121111112121212212212211222211111111111111111", "positions_angstrom": [[5.554, 1.892, 6.064], [6.562, 4.452, 5.556], [10.26, 9.547, 7.501], [0.335, 1.472, 8.62], [4.855, 10.169, 7.428], [3.696, 0.195, 5.088], [9.018, 4.984, 11.753], [0.95, 10.071, 5.175], [1.789, 5.559, 12.427], [6.982, 8.707, 7.529], [5.445, 3.518, 6.358], [6.056, 5.577, 14.524], [4.273, 0.927, 11.473], [2.313, 3.588, 5.992], [0.058, 5.784, 7.767], [4.301, 6.258, 9.136], [3.455, 3.585, 11.315], [0.138, 5.9, 6.152], [1.889, 1.726, 8.224], [6.529, 6.675, 15.562], [4.656, 7.613, 8.334], [2.983, 5.695, 8.245], [0.625, 8.131, 10.609], [7.768, 3.922, 9.797], [2.177, 0.62, 5.548], [10.296, 10.442, 8.83], [6.833, 3.528, 12.412], [1.536, 8.164, 11.964], [9.031, 2.374, 11.304], [8.821, 9.131, 5.471], [3.919, 3.954, 5.9], [5.776, 3.847, 7.948], [0.394, 7.495, 5.803], [2.238, 0.575, 7.156], [6.264, 9.827, 5.288], [5.58, 10.43, 11.248], [7.304, 8.705, 5.916], [3.039, 1.957, 11.103], [1.406, 5.801, 8.787], [9.658, 7.454, 10.864], [8.887, 0.216, 9.631], [5.786, 5.668, 9.498], [3.632, 6.179, 10.643], [2.643, 4.984, 11.154], [7.601, 5.665, 5.998], [6.919, 4.729, 8.752], [8.477, 0.787, 11.111], [5.821, 9.528, 12.592], [7.612, 5.646, 7.621], [6.019, 6.462, 17.13], [9.173, 5.46, 5.552], [1.426, 7.471, 14.583], [2.057, 3.175, 7.539], [10.387, 9.056, 5.959], [0.626, 9.623, 9.972], [5.102, 0.3, 5.944], [0.188, 3.722, 15.086], [5.566, 8.991, 8.294], [1.4, 4.702, 10.043], [2.056, 7.13, 13.116], [8.005, 3.712, 11.407], [7.103, 7.134, 5.461], [8.129, 6.879, 15.799], [1.957, 2.213, 5.126], [8.826, 6.611, 12.04], [1.336, 4.87, 5.642], [5.57, 9.529, 9.851], [10.09, 3.133, 13.721], [1.657, 1.851, 11.895], [1.336, 7.263, 9.449], [2.85, 1.692, 9.498], [6.868, 0.922, 11.088], [4.907, 2.867, 17.389], [1.218, 4.467, 18.63], [10.283, 7.05, 17.14], [1.364, 7.182, 21.38], [3.069, 6.827, 17.13], [8.295, 6.85, 19.148], [8.363, 5.816, 22.856], [10.114, 4.517, 22.484], [4.866, 1.933, 21.383], [4.866, 5.814, 22.852], [10.036, 5.713, 18.762], [4.862, 1.663, 19.244], [1.606, 2.785, 17.504], [8.65, 8.565, 16.889], [6.612, 9.766, 22.482], [6.616, 4.52, 22.483], [3.225, 4.132, 17.076], [6.726, 0.134, 18.861], [6.612, 8.293, 21.09], [1.068, 5.054, 15.09], [1.363, 1.931, 21.384], [8.323, 1.611, 19.217], [1.362, 8.622, 22.905], [8.361, 0.564, 22.859], [4.848, 8.163, 17.593], [10.206, 0.332, 18.805], [10.111, 9.768, 22.483], [3.114, 3.043, 21.098], [10.114, 3.043, 21.096], [8.36, 8.623, 22.902], [4.867, 3.373, 22.909], [8.24, 1.701, 15.436], [3.207, 9.343, 17.213], [4.733, 6.955, 19.229], [4.885, 4.391, 18.962], [4.86, 0.564, 22.855], [10.114, 8.293, 21.093], [3.113, 8.294, 21.093], [3.208, 1.557, 17.291], [8.363, 7.181, 21.377], [3.149, 5.479, 18.72], [1.489, 1.667, 19.261], [4.862, 7.182, 21.378], [3.115, 4.517, 22.485], [1.414, 9.638, 19.053], [1.364, 5.812, 22.853], [6.629, 9.207, 17.244], [6.716, 5.361, 18.746], [5.243, 2.468, 15.347], [8.574, 4.337, 18.752], [1.471, 8.266, 17.592], [1.396, 6.963, 19.214], [8.364, 3.374, 22.909], [8.573, 9.618, 18.71], [10.111, 5.764, 20.897], [5.738, 8.049, 15.134], [8.364, 1.931, 21.384], [4.926, 9.592, 19.074], [1.363, 3.371, 22.912], [3.106, 0.515, 20.898], [6.671, 3.947, 17.216], [3.114, 5.766, 20.898], [10.109, 0.515, 20.899], [3.233, 0.265, 18.83], [4.863, 8.622, 22.906], [6.611, 0.516, 20.898], [8.321, 2.72, 17.276], [10.201, 1.791, 17.473], [1.36, 0.563, 22.857], [6.615, 5.765, 20.895], [6.616, 3.044, 21.095], [3.112, 9.769, 22.483], [10.183, 6.515, 15.095], [0.285, 3.215, 11.938], [7.318, 7.206, 12.19], [2.767, 6.004, 15.337], [8.959, 10.448, 12.417], [6.3, 0.359, 15.188], [9.506, 7.128, 13.395], [9.554, 4.063, 16.231], [6.099, 3.731, 14.139], [5.456, 7.505, 13.124], [3.614, 6.944, 13.515], [8.162, 8.786, 13.204], [6.524, 1.365, 17.329], [1.156, 2.477, 15.558], [10.091, 0.732, 14.604], [10.477, 9.614, 16.915], [8.423, 9.498, 15.093]]}, "structure_after_r2SCAN": {"cell_angstrom": [10.5, 10.5, 28.0], "elements": "O O O O O O O O O O Si O O Si O Si O Si Si Si O O Si O Si Si O O O O O O O O O Si Si Si Si O O O O Si Si Si Si O O O O O O Si O Si Si Si O Si Si O O O Si O O O O O O O Hf O O Hf O O O Hf Hf O Hf O Hf Hf Hf Hf O Hf O O Hf O O O Hf Hf Hf O O O O O O O O O O O O Hf Hf O Hf Hf O O O Hf O O Hf O O O O O Hf O O O O O O Hf O O Hf O O O O Hf Mg Mg O Mg O La O O Mg Mg O Mg O O La O O", "tags": "00000010100110011001011100111000000101111111001101010010101110101011111111121122221111221121212211222221111222121122121111112121212212212211222211111111111111111", "positions_angstrom": [[5.554, 1.892, 6.064], [6.562, 4.452, 5.556], [10.26, 9.547, 7.501], [0.335, 1.472, 8.62], [4.855, 10.169, 7.428], [3.696, 0.195, 5.088], [9.241, 4.957, 11.368], [0.95, 10.071, 5.175], [1.908, 5.762, 12.34], [6.982, 8.707, 7.529], [5.445, 3.518, 6.358], [6.14, 5.354, 14.374], [4.296, 0.971, 11.417], [2.313, 3.588, 5.992], [0.058, 5.784, 7.767], [4.338, 6.224, 9.072], [3.28, 3.555, 11.392], [0.138, 5.9, 6.152], [1.889, 1.726, 8.224], [6.974, 6.528, 15.096], [4.656, 7.613, 8.334], [3.042, 5.625, 8.179], [0.865, 8.182, 10.471], [7.762, 3.803, 9.696], [2.177, 0.62, 5.548], [10.296, 10.442, 8.83], [7.123, 3.599, 12.386], [1.806, 8.265, 11.803], [9.156, 2.319, 11.195], [8.821, 9.131, 5.471], [3.919, 3.954, 5.9], [5.776, 3.847, 7.948], [0.394, 7.495, 5.803], [2.238, 0.575, 7.156], [6.264, 9.827, 5.288], [5.597, 10.494, 11.181], [7.304, 8.705, 5.916], [3.001, 1.911, 11.112], [1.467, 5.823, 8.724], [9.885, 7.48, 10.578], [8.872, 0.155, 9.584], [5.838, 5.691, 9.496], [3.708, 6.125, 10.569], [2.669, 5.032, 11.134], [7.601, 5.665, 5.998], [6.919, 4.729, 8.752], [8.508, 0.764, 11.05], [5.82, 9.582, 12.488], [7.612, 5.646, 7.621], [6.686, 6.373, 16.702], [9.173, 5.46, 5.552], [1.721, 7.76, 14.442], [2.057, 3.175, 7.539], [10.387, 9.056, 5.959], [0.748, 9.695, 9.911], [5.102, 0.3, 5.944], [0.987, 3.828, 14.703], [5.566, 8.991, 8.294], [1.414, 4.762, 10.021], [2.354, 7.264, 13.018], [8.172, 3.693, 11.266], [7.103, 7.134, 5.461], [8.585, 6.744, 15.137], [1.957, 2.213, 5.126], [9.139, 6.56, 11.733], [1.336, 4.87, 5.642], [5.602, 9.558, 9.823], [10.559, 3.616, 13.43], [1.601, 1.67, 11.857], [1.564, 7.331, 9.285], [2.842, 1.726, 9.498], [6.904, 0.977, 11.066], [5.516, 2.663, 16.899], [1.922, 4.228, 18.193], [10.787, 6.826, 16.614], [1.995, 6.989, 20.781], [3.781, 6.639, 16.534], [8.935, 6.669, 18.504], [8.995, 5.624, 22.257], [10.745, 4.324, 21.886], [5.497, 1.74, 20.784], [5.497, 5.621, 22.253], [10.706, 5.426, 18.115], [5.504, 1.46, 18.658], [2.19, 2.638, 16.947], [9.195, 8.314, 16.547], [7.243, 9.573, 21.883], [7.248, 4.328, 21.884], [3.871, 3.962, 16.509], [7.302, -0.046, 18.296], [7.244, 8.1, 20.491], [1.916, 5.123, 14.795], [1.994, 1.738, 20.785], [9.005, 1.438, 18.631], [1.994, 8.429, 22.306], [8.993, 0.371, 22.261], [5.42, 8.02, 17.051], [10.847, 0.083, 18.199], [10.743, 9.575, 21.884], [3.746, 2.85, 20.5], [10.745, 2.85, 20.498], [8.992, 8.43, 22.303], [5.498, 3.181, 22.31], [8.735, 1.946, 14.826], [3.807, 9.194, 16.581], [5.324, 6.779, 18.685], [5.546, 4.202, 18.388], [5.492, 0.371, 22.256], [10.745, 8.1, 20.494], [3.745, 8.102, 20.494], [3.781, 1.416, 16.762], [8.994, 6.988, 20.779], [3.784, 5.331, 18.149], [2.024, 1.459, 18.653], [5.494, 6.989, 20.779], [3.746, 4.324, 21.886], [2.047, 9.403, 18.398], [1.996, 5.62, 22.254], [7.208, 9.041, 16.766], [7.344, 5.187, 18.201], [5.764, 2.206, 14.913], [9.127, 4.123, 18.279], [2.083, 8.029, 16.819], [2.029, 6.748, 18.538], [8.996, 3.181, 22.311], [9.15, 9.433, 18.271], [10.742, 5.572, 20.298], [6.19, 7.92, 14.739], [8.995, 1.738, 20.786], [5.483, 9.428, 18.527], [1.994, 3.178, 22.314], [3.737, 0.323, 20.3], [7.324, 3.818, 16.513], [3.745, 5.573, 20.3], [10.741, 0.322, 20.301], [3.786, 0.045, 18.232], [5.494, 8.429, 22.307], [7.242, 0.323, 20.3], [8.969, 2.568, 16.838], [10.802, 1.472, 16.714], [1.992, 0.37, 22.258], [7.247, 5.573, 20.296], [7.248, 2.851, 20.497], [3.743, 9.576, 21.884], [10.725, 6.379, 14.672], [0.416, 3.246, 11.604], [7.675, 7.192, 12.089], [3.93, 5.514, 14.847], [9.014, 10.399, 12.318], [6.842, 0.246, 14.603], [10.029, 6.979, 12.998], [10.56, 4.008, 16.122], [7.021, 3.564, 14.296], [5.722, 7.615, 12.796], [3.925, 6.988, 13.273], [8.786, 8.56, 13.166], [7.23, 1.239, 16.801], [1.845, 2.455, 14.92], [10.595, 0.797, 14.211], [10.998, 9.358, 16.451], [8.992, 9.485, 14.843]]}, "run_times": ["melt and quench of 2 cells with the learned potential PET-MAD, 64 runs (161 atoms): 1,964 to 5,217 s each on 4 vCPUs (AMD EPYC, Intel Xeon).", "r²SCAN relaxation, 127 runs (161 atoms): 102 to 968 s each on 16 vCPUs (AMD EPYC, Intel Xeon).", "HSE06 single point, 4 runs (161 atoms): 380 to 702 s each on 16 vCPUs (AMD EPYC, Intel Xeon)."]}